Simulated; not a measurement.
{"formula": "BaGa2O4", "space_group": "P6_322", "property": "refractive index and optical absorption", "method": {"name": "r²SCAN by independent particles, moved to HSE06's gap, without excitons, local fields, phonons or spin–orbit coupling", "program": "dft", "known_error": "In our tests on 54 crystals with direct gaps over 1.2 eV, it missed the refractive index measured below the gap by 3% on average, while Abbe numbers were about a quarter too high, and absorption near the edge was often only half the measured."}, "notes": ["The remaining notes are on the crystal's structure and ground state.", "The gap in r²SCAN is typically 20 to 30% too narrow, by our tests."], "values": {"refractive_index_at_long_wavelengths": 1.75, "electronic_permittivity": 3.06, "refractive_index_at_589_nm": 1.77, "refractive_index_at_589_nm_by_polarisation": {"across c": 1.78, "along c": 1.76}, "birefringence_at_long_wavelengths": 0.023, "birefringence_at_589_nm": 0.025, "abbe_number": 41, "onset_of_direct_absorption_at_1_per_μm_eV": 4.85, "onset_above_band_gap_eV": 0.04, "onset_of_direct_absorption_at_10_per_μm_eV": 5.51, "direct_absorption_at_589_nm_per_μm": 0, "efficiency_of_an_ideal_solar_cell_0.5_μm_thick_by_direct_absorption_percent": 0.0}, "structure": {"cell": {"a": 5.311, "c": 9.127}, "sites": [["Ba", "2b", 0, 0, 0.25], ["Ga", "4f", "1/3", "2/3", 0.0502], ["O", "2c", "1/3", "2/3", 0.25], ["O", "6g", 0.3314, 0, 0]], "relaxed_in": "r²SCAN", "starting_structure": "a calculated one from the Open Quantum Materials Database"}, "ground_state": {"method": "r²SCAN", "program": "dft", "energy_above_hull_meV_per_atom": 29, "magnetic_order": "none"}, "notes_on_the_results": {"notes": ["Every transition is moved up by 1.09 eV, which makes the least direct gap 4.81 eV, as in HSE06. That is also its band gap.", "The transition across r²SCAN's least direct gap, at Γ, is allowed: its Kane energy 2|p|²/m is 1.78 eV, as a mean over polarisations (0.00 across c and 5.4 along c). Another strong transition lies only 0.05 eV higher, and isn't counted.", "The polarisations' onsets lie close together: their spread, from where one reaches 1 per μm to where all do, is 0.04 eV.", "Up to 12 eV, the mean ε₂, smoothed, has peaks of 3.2 at 7.6 eV, 2.7 at 10.2 eV and 2.8 at 10.8 eV.", "The onsets share the error of HSE06's gap. In our tests on crystals other than halides to which it gave 4 to 6 eV, HSE06 missed 14 measured band gaps by 0.4 eV on average, nearly always too narrow, and 28 edges of absorption by as much, either way.", "The remaining notes are on the crystal's structure and ground state.", "The crystal lies 29 meV per atom above another structure of this formula, one built by analogy with a form of BaFe₂O₄, in space group Cmc2_1."]}, "run_times": {"this_property": ["HSE06 single point with band energies (14 atoms, 32 k-points, bands at 3 k-points): 34 s on 16 vCPUs (AMD EPYC).", "r²SCAN single point with independent-particle optics, 2 runs (14 atoms, 81 k-points): 17 s (1 k-point for the optics, 36 empty bands) and 7.4 min (57 empty bands) on 4 vCPUs (AMD EPYC).", "Together these used 40 vCPU-minutes."]}}